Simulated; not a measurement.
{"formula": "CaScSe2", "space_group": "R-3m", "property": "orbital make-up of the electronic states", "method": {"name": "r²SCAN, with Löwdin's projections of the states", "program": "our DFT code", "known_error": "In our tests on 61 crystals, our DFT code and VASP agreed within 0.05 eV on a centre and 1 point on a share nine times in ten, but another choice of orbitals often changes a share by 10 to 60% of itself, and typically moves a centre by 0.1 eV, or by 0.3 for an early metal's d and 0.7 for a metal's p."}, "notes": ["Our DFT code projects the states on free atoms' orbitals, made orthogonal by Löwdin's method, and our own script averages over energy, so counts and shares are approximate.", "A shell's centre is the mean energy of the middle 80% of its filled states, over all its element's atoms, and its marks are the means around their 10% and 90% points. Its count includes its share of the bonds, so a formally empty shell has one too.", "Energies are from the Fermi level, and states are counted down to −17 eV. A shell may have gaps between its marks, so its centre is a mean and needn't be a level. Weight in a distant band can pull a mark far out, and the centre too.", "Densities of states are of both spins, and are converged to about 5%, except beside narrow peaks and in dips. Those at the Fermi level are averaged over about 0.1 eV, so beside a steep edge they take in its tail.", "The rest of the states lies in shells that aren't named, such as most elements' outer s, or in no orbital, as between the atoms. Most metals' empty p shells aren't projected on, so their neighbours' counts and shares take in part of that weight.", "The empty d shell of Ca is projected on for the shares, and not for the counts.", "The d shells of Ca and Sc are wide enough to take in part of the neighbours' states, so their weight in the filled states and at the Fermi level can be too high.", "These states are calculated without spin–orbit coupling, which would split Se 4p."], "values": {"filled_shells": {"Sc 3d": {"electrons_per_atom": 1.9, "centre_eV": -3.22, "lower_mark_eV": null, "upper_mark_eV": -0.1}, "Se 4p": {"electrons_per_atom": 5.1, "centre_eV": -4.79, "lower_mark_eV": -6.1, "upper_mark_eV": -3.8}}, "states_at_the_fermi_level_per_eV_per_atom": 0.48, "mean_states_per_eV_per_atom_in_ranges_from_the_fermi_level": {"−1.5 to 0 eV": 0.17, "−0.3 to 0 eV": 0.41, "0 to 0.3 eV": 0.57, "0 to 1.5 eV": 0.97}, "shares_at_the_fermi_level_percent": {"Sc 3d": 74, "Ca 3d": 14, "Se 4p": 6, "the rest": 6}, "states_at_the_fermi_level_per_eV_per_atom_of_its_element": {"Ca 3d": 0.27, "Sc 3d": 1.41, "Se 4p": 0.055}}, "structure": {"cell": {"a": 3.981, "c": 19.925}, "sites": [["Ca", "3a", 0, 0, 0], ["Sc", "3b", 0, 0, 0.5], ["Se", "6c", 0, 0, 0.2442]], "relaxed_in": "r²SCAN", "starting_structure": "a calculated one from the Alexandria database"}, "ground_state": {"method": "r²SCAN", "program": "our DFT code", "energy_above_hull_meV_per_atom": 50, "magnetic_order": "none"}, "notes_on_the_results": {"notes": ["Part of Sc 3d lies far down, among the s bands, which pull its lower mark down to −8.8 eV, so that isn't given as a value.", "Within 1.5 eV of the Fermi level the density of states, per eV and atom and averaged over about 0.1 eV, is highest (2.17) at +1.35 eV. Unaveraged, it is under 0.002, as in a gap or a very light band, from about −2.82 to −1.17 eV."]}, "run_times": {"this_property": ["Our DFT code, r²SCAN single point with density of states, 2 runs (4 atoms, 11×11×11 k-mesh, 19×19×19 k-mesh for the density of states): 14 to 25 s each on 16 vCPUs (Intel Xeon).", "Of these, the runs added for the analysis of the shells (methods run: r²SCAN) used 3.7 vCPU-minutes.", "Of these, the runs added for the analysis of the Fermi level (methods run: r²SCAN) used 6.7 vCPU-minutes.", "A calculation may also rest on runs that weren't added for it."]}}